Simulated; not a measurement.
{"film": "amorphous In–Ga–Zn oxide (In:Ga:Zn = 10:1:1)", "defect": "one added H", "series": "Added H atoms in amorphous In–Ga–Zn oxide (In:Ga:Zn = 10:1:1), from site to site", "method": "Plane-wave PAW DFT in our DFT code, at the one k-point (¼, ¼, ¼) and at the film's own fixed lattice. r²SCAN found the structures, with the middle of a smooth cutoff at 330 eV in the searches and then at 540 eV. HSE06, DD-PBE0 and HISS are single points at those structures, at 510 eV. DD-PBE0 has 1/ε∞ = 0.25 of exact exchange, by the film's calculated ε∞, and HISS is a double range-separated hybrid. An even number of electrons was relaxed without spin, and then tested for a lower magnetic state in r²SCAN, but in the hybrids only at saddles with a narrow gap. \"HSE06, relaxed\" is no single point, but has each structure converged again in HSE06. At each charge DFT relaxed starting structures about the site, and for a full shell that stayed there a learned potential proposed more. The lowest form at the site was taken, which needn't be the lowest in the cell. Where hops were searched, it then settled, step by step, into any lower minimum that it reaches with its electrons kept, either over less than 0.2 eV or, if that minimum is no hop away, by a way no higher than its lowest hop. Values are for the settled form unless they say otherwise. H was searched throughout one sphere, of radius 3.5 Å about an O, so its forms lie at different places. At +1 it's a hydroxyl. At −1 it was searched as H⁻ on metal, and separately as a hydroxyl beside two electrons that metals trap within 4.2 Å of the H, and a level takes the lower of those in each method unless it says otherwise. That second search mostly began by drawing two metals together as the O between them made way. It had no learned potential, hops or settling, so how fast its form arises is unknown, and charge 0 wasn't started from it. A hop moves an O or H by over 1.5 Å to another site, or changes what an H is bonded to. It keeps any trapped electrons at every minimum and saddle on its way, and in r²SCAN has a barrier back of at least 0.15 eV. Its barrier is r²SCAN's highest saddle over the start, with no zero-point energy or correction for images. Where it has several, those within 0.1 eV of that one were tested too, and some lower ones, as where its prefactor is large. Its rate adds the waiting time over any of them that lengthens the wait by a quarter or more in some method. An untested one may still be the slowest. A rate is along that one way, and counts no time in any minimum but the start. A hop's end may fall further. A single hop may be undone, so these aren't the activation energies of diffusion. Climbing-image nudged elastic bands (NEBs) ran towards the likeliest neighbouring minima. A saddle was sought at each hump, and any that converged was relaxed down both sides, until saddles, or NEBs with no hump, joined the two ends, or a few rounds had run. The lowest hops found are given, with each sort of end in turn. Rates are from harmonic transition-state theory with quantum modes and no thermal expansion, times Skodje and Truhlar's tunnelling factor for a parabolic barrier. A prefactor is one saddle's rate divided by exp(−barrier/kT), so it includes the zero-point energy, which the barrier leaves out. Every method's rate has r²SCAN's prefactor, in which any other mode within 15 cm⁻¹ of zero counts as 15. The modes are the whole cell's, at the lower cutoff. Structures and charges are r²SCAN's. In, Ga and Zn count as bonded to O within 2.65, 2.35 and 2.5 Å, and to H within 2.45, 2.2 and 2.25. A bond to O is broken or made if it passes that by 0.15 Å on both sides. Coordinates are in Å from the O, the vacant site, the H or the middle of two H.", "film's_making": "The film is modelled by 7 cubic, periodic and stoichiometric cells of 177 atoms, with no surface and no hydrogen of their own. A learned potential cooled each from a melt, at 30 K/ps from 1,900 to 700 K, at no pressure. Most compositions were cooled more slowly, but those like this one then tend to crystallise. 1 more of this film's cells was dropped for beginning to crystallise. r²SCAN relaxed the cells to zero pressure, though a cube keeps a shear stress of about 1 GPa, and aged them: it put a vacancy (neutral, and +2) or a proton at each O, or a hydride beside each metal atom, relaxed, undid that and relaxed again, and kept any form that was over 0.04 eV lower with no O–O or metal–metal bond. A wider search can still find lower ones. A sputtered or ALD film isn't made so, and its structure may differ.", "known_errors": "At 34 sites r²SCAN's search was repeated with twice the effort and another seed. Of their 50 lowest barriers, 37 stayed within 0.05 eV. The rest moved by a median of 24%, and three several-fold, mostly as the defect began in another form. At the full cutoff and with opposite finite differences, 12 hops' r²SCAN prefactors moved by 0.08 of a decade (root mean square; 20%), but the harmonic approximation itself wasn't tested. Converged again in cells eight times as large, in r²SCAN at the lower cutoff, 61 barriers moved by 0.10 eV (root mean square; 12% of their mean), and most where the defect rearranges the film widely. Nine more had saddles whose filled level lay over r²SCAN's conduction edge or within 0.3 eV of it, and at least four of those ionised. Even with their electrons kept at the defect, the nine fell by 25% on average (17% in HSE06 at those structures), and two by over 75%. At the same structures, 31 r²SCAN barriers differed in VASP by 0.05 eV (root mean square; 6%). Against the RPA at the same structures, 36 barriers of defects with H were on average 12% lower in r²SCAN, and 7 to 8% in HSE06 and DD-PBE0, while HISS's scattered by 12%. For 24 of bare vacancies, the root mean square difference was 5% in HSE06 and DD-PBE0, 10% in r²SCAN and 14% in HISS. ", "lab_check": "We found no measurement of single hops in a film, or of H⁻'s, so only H⁺'s long-range diffusion was tested. For H⁺ in crystalline In₂O₃, HSE06's diffusivity at 450 °C was 6 times the measured one, within our bar of 30 times, but its activation energy was 44% (0.21 eV) too high, which misses our bar of 25%. In amorphous InGaZnO₄, HSE06's diffusivity (a geometric mean of eight cells) was off from four measured ones by a factor of 12 (from the logarithms' root mean square), within the bar of 30, being about 12 times too low at 100 °C and 19 times too high at 400. Its activation energy was 54% (0.44 eV) over the slope through those four, which misses the bar of 25%, and the other methods' were 46 to 68% over. The search was widened after the first comparison, in which HSE06 had a factor of 14 and 61%. The four are from one study, by way of a later paper's figure, of films rich in H whose ratio we took to be 1:1:1, and don't lie on one line: deuterium's slope up to 200 °C is 0.89 eV, and H's from 300 °C is 1.29. In crystalline ZnO, where we set no bar as measured slopes disagree, HSE06's diffusivity at 300 °C was about 85 times two measured ones, which traps may lower. Models of films' anneals and transistors' drift that were built on like calculations have missed their tests against measurements.", "cell": {"atoms": "In60 Ga6 Zn6 O105", "side_Å": 13.35, "film's_density_g/cm³": 6.57}, "site": "cell 5, site 176, an O that was chosen at random, apart from its cell's others", "charges": [{"charge": "+1", "start": {"hydrogen_is": "a hydroxyl", "hydrogen": [{"nearest_O_Å": 0.977, "next_O_Å": 1.98, "between_those_O_Å": 2.92, "nearest_O's_metals": "In at 2.14 Å (5 O), In at 2.20 Å (6 O)", "Bader_charge_e": 0.6}]}, "search": "19 relaxations at neighbouring places, 34 NEBs and 30 saddles", "hops": [{"hop": "the proton moves to another O", "saddles_on_the_way": 1, "H_moves_Å": [1.31], "film's_change": {"furthest_move": "O by 0.78 Å", "move_over_0.5_Å": "1 O", "bonds_broken": "2 In–O and 1 Zn–O", "bonds_made": "1 In–O"}, "saddle": {"its_unstable_mode_moves_most": "H", "hydrogen": [{"nearest_O_Å": 1.221, "next_O_Å": 1.27, "between_those_O_Å": 2.38, "nearest_O's_metals": "In at 2.07 Å (5 O), In at 2.18 Å (6 O)", "Bader_charge_e": 0.61}], "atoms_within_3.5_Å_of_the_moving_H_xyz": "H 0.00 0.00 0.00; O 0.38 -0.72 -0.91; O -0.07 1.18 0.47; In 0.71 1.34 -1.54; O 0.18 -1.70 2.09; In -1.41 1.66 1.98; O -2.76 0.52 -1.20; In 0.21 -2.52 -1.91; O -2.58 -0.02 1.86; Ga 1.49 -2.67 1.22; In 1.39 -0.13 2.99; O 2.69 -1.26 1.47; O 2.80 1.54 -0.87", "imaginary_wavenumber_cm⁻¹": 1260}, "end": {"hydrogen_is": "a hydroxyl", "hydrogen": [{"nearest_O_Å": 0.982, "next_O_Å": 2.01, "between_those_O_Å": 2.72, "nearest_O's_metals": "In at 2.13 Å (5 O), In at 2.22 Å (6 O)", "Bader_charge_e": 0.6}]}, "end_over_the_start_eV": {"r²SCAN": 0.69, "HSE06": 0.65, "DD-PBE0": 0.65, "HISS": 0.58, "HSE06, relaxed": 0.64}, "barrier_eV": {"r²SCAN": 1.07, "HSE06": 1.13, "DD-PBE0": 1.14, "HISS": 1.22, "HSE06, relaxed": 1.12}, "barrier's_range_across_methods": {"eV": 0.15, "percent_of_their_mean": 13}, "zero-point_change_eV": -0.14, "rates": {"100 °C": {"prefactor_THz": 10000.0, "log10_of_the_rate_per_second": {"r²SCAN": 1.5, "HSE06": 0.7, "DD-PBE0": 0.7, "HISS": -0.5, "HSE06, relaxed": 0.9}, "range_in_decades": 2.0, "H's_rate_over_D's": 7.1}, "250 °C": {"prefactor_THz": 2000.0, "log10_of_the_rate_per_second": {"r²SCAN": 4.9, "HSE06": 4.4, "DD-PBE0": 4.3, "HISS": 3.5, "HSE06, relaxed": 4.5}, "range_in_decades": 1.4, "H's_rate_over_D's": 3.6}, "400 °C": {"prefactor_THz": 910.0, "log10_of_the_rate_per_second": {"r²SCAN": 6.9, "HSE06": 6.5, "DD-PBE0": 6.4, "HISS": 5.8, "HSE06, relaxed": 6.6}, "range_in_decades": 1.1, "H's_rate_over_D's": 2.7}}}, {"hop": "the proton moves to another O", "saddles_on_the_way": 1, "H_moves_Å": [1.6], "film's_change": {"furthest_move": "Ga by 1.00 Å", "move_over_0.5_Å": "1 Ga and 2 O", "bonds_broken": "1 In–O and 1 Ga–O", "bonds_made": "1 In–O and 1 Ga–O"}, "saddle": {"its_unstable_mode_moves_most": "H", "hydrogen": [{"nearest_O_Å": 1.225, "next_O_Å": 1.28, "between_those_O_Å": 2.5, "nearest_O's_metals": "In at 2.17 Å (5 O), In at 2.18 Å (5 O), In at 2.18 Å (5 O)", "Bader_charge_e": 0.62}], "atoms_within_3.5_Å_of_the_moving_H_xyz": "H 0.00 0.00 0.00; O -0.88 0.29 0.80; O 0.96 -0.40 -0.75; Ga 1.97 -1.56 0.50; O 1.05 -1.33 2.08; In -2.75 -0.20 -0.22; In -1.05 -1.30 2.29; O 0.82 2.72 0.26; O -2.11 1.14 -1.60; In -0.61 2.24 1.73; In 1.46 2.00 -1.64; In 0.88 -2.02 -2.24", "imaginary_wavenumber_cm⁻¹": 1088}, "end": {"hydrogen_is": "a hydroxyl", "hydrogen": [{"nearest_O_Å": 0.983, "next_O_Å": 2.17, "between_those_O_Å": 3.12, "nearest_O's_metals": "In at 2.18 Å (5 O), In at 2.22 Å (5 O), In at 2.23 Å (5 O)", "Bader_charge_e": 0.61}]}, "end_over_the_start_eV": {"r²SCAN": 0.81, "HSE06": 0.94, "DD-PBE0": 0.93, "HISS": 1.08, "HSE06, relaxed": 0.94}, "barrier_eV": {"r²SCAN": 1.09, "HSE06": 1.28, "DD-PBE0": 1.28, "HISS": 1.54, "HSE06, relaxed": 1.28}, "barrier's_range_across_methods": {"eV": 0.45, "percent_of_their_mean": 35}, "zero-point_change_eV": -0.17, "rates": {"100 °C": {"prefactor_THz": 2500.0, "log10_of_the_rate_per_second": {"r²SCAN": 0.7, "HSE06": -1.8, "DD-PBE0": -1.9, "HISS": -5.4, "HSE06, relaxed": -1.9}, "range_in_decades": 6.1, "H's_rate_over_D's": 5.2}, "250 °C": {"prefactor_THz": 510.0, "log10_of_the_rate_per_second": {"r²SCAN": 4.2, "HSE06": 2.4, "DD-PBE0": 2.4, "HISS": -0.1, "HSE06, relaxed": 2.4}, "range_in_decades": 4.4, "H's_rate_over_D's": 3.2}, "400 °C": {"prefactor_THz": 230.0, "log10_of_the_rate_per_second": {"r²SCAN": 6.2, "HSE06": 4.8, "DD-PBE0": 4.8, "HISS": 2.8, "HSE06, relaxed": 4.8}, "range_in_decades": 3.4, "H's_rate_over_D's": 2.5}}}, {"hop": "the proton moves to another O", "saddles_on_the_way": 3, "at_the_highest": "a rearrangement on the way", "H_moves_Å": [3.41], "film's_change": {"furthest_move": "Ga by 1.10 Å", "move_over_0.5_Å": "1 Ga, 1 O and 1 In", "bonds_broken": "1 In–O and 1 Ga–O", "bonds_made": "2 In–O and 1 Ga–O"}, "saddle": {"its_unstable_mode_moves_most": "Ga", "hydrogen": [{"nearest_O_Å": 0.969, "next_O_Å": 2.02, "between_those_O_Å": 2.73, "nearest_O's_metals": "Zn at 1.97 Å (4 O), Zn at 1.97 Å (4 O), Zn at 2.09 Å (4 O)", "Bader_charge_e": 0.55}], "moving_O's_metals": "In at 2.08 Å (5 O), In at 2.11 Å (5 O)", "atoms_within_3.5_Å_of_the_moving_O_xyz": "O 0.00 0.00 0.00; In -0.50 -1.65 -1.17; In 0.17 2.10 -0.16; Ga 0.77 -1.52 1.75; O 0.28 -2.81 0.59; H -1.04 1.57 -2.33; O 2.02 -0.28 2.26; O -0.46 -0.86 2.96; O 0.90 2.13 -2.34; O 2.19 2.46 0.05; O 1.26 -2.40 -1.89; O -0.61 3.03 1.51; O -2.07 -1.21 -2.55", "imaginary_wavenumber_cm⁻¹": 114}, "end": {"hydrogen_is": "a hydroxyl", "hydrogen": [{"nearest_O_Å": 0.968, "next_O_Å": 2.03, "between_those_O_Å": 2.74, "nearest_O's_metals": "Zn at 1.97 Å (4 O), Zn at 1.98 Å (4 O), Zn at 2.11 Å (4 O)", "Bader_charge_e": 0.56}]}, "end_over_the_start_eV": {"r²SCAN": 0.79, "HSE06": 0.83, "DD-PBE0": 0.83, "HISS": 0.88, "HSE06, relaxed": 0.8}, "barrier_eV": {"r²SCAN": 1.12, "HSE06": 1.19, "DD-PBE0": 1.19, "HISS": 1.29, "HSE06, relaxed": 1.17}, "barrier's_range_across_methods": {"eV": 0.16, "percent_of_their_mean": 14}, "zero-point_change_eV": -0.05, "rates": {"100 °C": {"prefactor_THz": 300.0, "log10_of_the_rate_per_second": {"r²SCAN": -0.7, "HSE06": -1.7, "DD-PBE0": -1.7, "HISS": -2.9, "HSE06, relaxed": -1.3}, "range_in_decades": 2.2, "H's_rate_over_D's": 1.0}, "250 °C": {"prefactor_THz": 260.0, "log10_of_the_rate_per_second": {"r²SCAN": 3.6, "HSE06": 2.9, "DD-PBE0": 2.9, "HISS": 2.0, "HSE06, relaxed": 3.2}, "range_in_decades": 1.6, "H's_rate_over_D's": 1.0}, "400 °C": {"prefactor_THz": 250.0, "log10_of_the_rate_per_second": {"r²SCAN": 6.0, "HSE06": 5.5, "DD-PBE0": 5.5, "HISS": 4.8, "HSE06, relaxed": 5.7}, "range_in_decades": 1.2, "H's_rate_over_D's": 1.0}}}]}, {"charge": "−1", "start": {"hydrogen_is": "H on metal", "hydrogen": [{"nearest_O_Å": 2.522, "its_metals": "In at 1.87 Å (5 O), In at 2.20 Å (5 O)", "Bader_charge_e": -0.47}]}, "search": "22 relaxations at neighbouring places, 12 NEBs and 18 saddles", "ionising": "It can give electrons to the conduction band, as it becomes a hydroxyl. In r²SCAN the lowest such way found has its top 1.16 eV over the start. That is only an upper bound, and has no rate, since the band lies well over its true edge at this k-point.", "hops": "None with a converged saddle and its electrons trapped all the way was found within about 2.5 eV, which doesn't show that there is none."}], "note_on_the_runs": "A run of rough relaxations has up to four, with the time of all and the steps of the longest.", "run_times": ["rough r²SCAN relaxations of a search, in our DFT code, 11 runs (178 atoms): 118 to 521 s each on 8 vCPUs (AMD EPYC).", "rough r²SCAN bands, with their saddles and descents, in our DFT code, 46 runs (178 atoms): 153 to 2,055 s each on 8 vCPUs (AMD EPYC, Intel Xeon).", "r²SCAN saddle search and single point, in our DFT code, 4 runs (178 atoms): 236 to 450 s each on 8 vCPUs (AMD EPYC, Intel Xeon).", "single points in HSE06, DD-PBE0, HISS, with the search for lower states, in our DFT code, 4 runs (178 atoms): 43 to 45 s each on one H100.", "HSE06 saddle search and single point, in our DFT code (178 atoms): 769 s on 16 vCPUs (AMD EPYC).", "r²SCAN relaxation and single point, in our DFT code, 3 runs (178 atoms): 245 to 267 s each on 8 vCPUs (AMD EPYC).", "single points in HSE06, DD-PBE0, HISS, with the search for lower states, in our DFT code, 2 runs (178 atoms): 768 to 920 s each on 16 vCPUs (AMD EPYC).", "HSE06 relaxation and single point, in our DFT code, 3 runs (178 atoms): 26 s each on one H100.", "the whole cell's rough r²SCAN force constants, by finite differences, in our DFT code, 5 runs (178 atoms): 213 to 249 s each on one H100.", "HSE06 saddle search and single point, in our DFT code, 2 runs (178 atoms): 35 to 36 s each on one H100.", "single points in r²SCAN, HSE06, DD-PBE0, HISS, with the search for lower states, in our DFT code, 2 runs (178 atoms): 43 to 45 s each on one H100."]}